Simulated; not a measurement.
{"formula": "Ti4AlGe7", "space_group": "I-4m2", "property": "optical response and colour of a metal", "method": {"name": "r²SCAN", "program": "dft", "known_error": "In our tests on 21 metals, its reflectance near 633 nm missed the measured one by 4 percentage points in the median, but by 19 to 28 in copper, TiN and AuAl₂, and in an earlier test by 38 in VN."}, "notes": ["The spectrum is that of independent particles, without local fields or spin–orbit coupling. The free electrons' damping isn't calculated, but taken as 0.1 eV. The transitions between bands are smeared by 0.1 eV, and their lifetimes, which would smooth peaks and dips, are left out.", "A reflectance is a flat surface's at normal incidence, and the colour is that of its mirror reflection in daylight. They and ε are means over polarisations. The film is free-standing and has that mean ε, and the sunlight is AM1.5G. The sphere is far smaller than the wavelength, and a value for a range is a mean over photon energy.", "The lowest plasmon is taken as the first energy at which ε₁ rises through zero with an ε₂ under 2, or under 5 if that zero is sharp. The strongest peak of energy loss can lie far higher. Over 8 eV ε₁ often grazes zero, so the plasmon can be many eV wide, and another zero could have counted. Its energy hasn't been tested against measurement."], "values": {"unscreened_plasma_energy_of_free_electrons_eV": 2.32, "least_unscreened_plasma_energy_over_polarisations_eV": 1.39, "polarisation_of_plasmon_and_onset": "across c", "lowest_plasmon_eV": 18.17, "interband_onset_eV": null, "reflectance_percent": {"450 nm": 53, "550 nm": 55, "633 nm": 54, "650 nm": 54}, "permittivity_at_633_nm": {"ε1": 12, "ε2": 28}, "interband_ε2": {"0.5 eV": 34, "0.75 eV": 41, "1 eV": 39, "1.25 eV": 32, "1.5 eV": 28, "2 eV": 28, "3 eV": 22, "5 eV": 15}, "colour_CIELAB": {"L*": 79, "a*": -1, "b*": 1, "C*": 1}, "sunlight_absorbed_by_an_opaque_piece_percent": 44, "daylight_through_a_10_nm_film_percent": 15, "width_of_hyperbolic_range_eV": 0.0, "absorption_of_a_small_sphere_in_water_um2_per_um3": {"400 to 700 nm": 9.1, "700 to 1350 nm": 3.4}, "mean_interband_ε2_from_800_to_2500_nm": 35}, "structure": {"cell": {"a": 3.668, "c": 28.391}, "sites": [["Ti", "4e", 0, 0, 0.1774], ["Ti", "4f", 0, 0.5, 0.0746], ["Al", "2a", 0, 0, 0], ["Ge", "2b", 0, 0, 0.5], ["Ge", "2c", 0, 0.5, 0.25], ["Ge", "2d", 0, 0.5, 0.75], ["Ge", "4e", 0, 0, 0.3458], ["Ge", "4f", 0, 0.5, 0.5902]], "relaxed_in": "r²SCAN", "starting_structure": "a calculated one from the Materials Project"}, "ground_state": {"method": "r²SCAN", "program": "dft", "energy_above_hull_meV_per_atom": 9, "magnetic_order": "none"}, "notes_on_the_results": {"notes": ["The free electrons' plasma energy is 2.32 eV (2.7 across c and 1.4 along c). The plasmon is given for light polarised across c, where the crystal conducts best. That polarisation's ε₁ first rises through zero at 0.43 eV, but with an ε₂ of 50 that is too damped to count as a plasmon. The lowest zero that is sharp, or has little loss, is the plasmon at 18.17 eV.", "Up to 8 eV, the mean ε₂ of the transitions between bands has a local peak of 42 at 0.8 eV. For light polarised across c, the ε₂ of the transitions between bands is already over 1 at 0.3 eV, the lowest energy that is looked at, so no onset is given. A clear window, in which it stays under 1 just above the plasmon, is looked for only where the plasmon lies under 5 eV.", "At 633 nm, depending on the polarisation, it reflects 51% across c and 61% along c, a contrast of 10 points.", "The absorption of a small sphere of it in water has no strong, clear peak between 0.5 and 5 eV, but rises to 35 μm² per μm³ by 5 eV. The sphere's plasmon needs ε₁ near −3.5 and a small ε₂.", "From 3.75 eV to 4.44 eV, ε₁ is negative for one polarisation and positive for another, and that is the widest of several such stretches. But to count as hyperbolic it has to be larger in size than ε₂ in both, and no such range is 0.05 eV wide. Within that stretch it comes nearest at 4.20 eV, where ε is −3.5 + 19i across c and 3.4 + 19i along c."]}, "run_times": {"this_property": ["r²SCAN single point with independent-particle optics (12 atoms, 288 k-points, 153 bands, k·p interpolation between the k-points): 1.9 min on 4 vCPUs (AMD EPYC)."]}}